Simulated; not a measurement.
{"series": "CHCCH* + O* → CHCC* + OH*, on the clean faces of conductors", "what_changes": "the face", "about": "These values are gathered from the members' own records, and the series may have further members that aren't given here. A pair of members is compared in the methods that have both. The methods disagree on it if two put it in opposite orders, each by more than any stated margin, and it's otherwise too close to tell if one is within that margin. Signs are counted likewise. A percentage is null where the mean size is within the margin. Agreement between methods doesn't show that they're right.", "quantities": [{"quantity": "the reaction's energy, in eV", "methods_and_checks": ["Plane-wave PAW DFT. rev-vdW-DF2 made the structures and vibrations, from starts that learned potentials proposed, and r²SCAN+rVV10, optB88-vdW and RPBE are single points on those structures. optB88-vdW is close kin to rev-vdW-DF2, so their agreement shows little, and RPBE has no dispersion, so it binds large fragments too weakly. A star marks what is adsorbed. Each fragment is alone in its cell on a clean face, where a film that grows is crowded and rough. Energies are electronic, with no zero-point energy unless they say so. Against 9 binding energies of H, O and small molecules on Ru, Rh and Ir, derived from measurements, the mean absolute error was 0.33 eV (29% of the mean size) in rev-vdW-DF2, 0.49 (43%) in r²SCAN+rVV10, 0.33 (29%) in optB88-vdW and 0.29 (25%) in RPBE. In rev-vdW-DF2, all of them were too strong. RPBE's error is mostly that of NH₃ and two alkanes, which it binds too weakly or not at all. In rev-vdW-DF2, 7 differences between them of over 0.2 eV (0.61 on average) were 25% off, and 100% had the right sign. So rev-vdW-DF2 missed our pass mark (0.2 eV and 25%, with differences under 50% off and 85% right in sign). Trends between faces are barely tested. No measured case had a halogen, a precursor or a large ligand, or was on Mo or a compound."], "members": [{"member": "Mo(111)", "rev-vdW-DF2": 0.37, "r²SCAN+rVV10": 0.26, "optB88-vdW": 0.38, "RPBE": 0.19}, {"member": "Mo(321)", "rev-vdW-DF2": 0.29, "r²SCAN+rVV10": 0.28, "optB88-vdW": 0.25, "RPBE": 0.12}], "agreement": {"margin": 0.05, "all methods but RPBE": {"on_each_member's_sign": {"agree": 2, "disagree": 0}, "on_each_pair's_order": {"agree": 0, "disagree": 0, "too_close_to_tell": 1}}, "all methods": {"on_each_member's_sign": {"agree": 2, "disagree": 0}, "on_each_pair's_order": {"agree": 0, "disagree": 0, "too_close_to_tell": 1}}, "r²SCAN+rVV10 against rev-vdW-DF2": {"on_each_member's_sign": {"agree": 2, "disagree": 0}, "on_each_pair's_order": {"agree": 0, "disagree": 0, "too_close_to_tell": 1}, "mean_difference": -0.06, "mean_absolute_difference_as_percent_of_the_mean_size": 18.2, "mean_absolute_difference_in_changes_between_members_as_percent_of_their_mean_size": 125.0}, "optB88-vdW against rev-vdW-DF2": {"on_each_member's_sign": {"agree": 2, "disagree": 0}, "on_each_pair's_order": {"agree": 1, "disagree": 0}, "mean_difference": -0.015, "mean_absolute_difference_as_percent_of_the_mean_size": 7.6, "mean_absolute_difference_in_changes_between_members_as_percent_of_their_mean_size": 62.5}, "RPBE against rev-vdW-DF2": {"on_each_member's_sign": {"agree": 2, "disagree": 0}, "on_each_pair's_order": {"agree": 1, "disagree": 0}, "mean_difference": -0.175, "mean_absolute_difference_as_percent_of_the_mean_size": 53.0, "mean_absolute_difference_in_changes_between_members_as_percent_of_their_mean_size": 12.5}}}, {"quantity": "the barrier, as the rise from the reactants to the highest of them, the top and the products, in eV", "methods_and_checks": ["Plane-wave PAW DFT. rev-vdW-DF2 made the structures and vibrations, from starts that learned potentials proposed, and r²SCAN+rVV10, optB88-vdW and RPBE are single points on those structures. optB88-vdW is close kin to rev-vdW-DF2, so their agreement shows little, and RPBE has no dispersion, so it binds large fragments too weakly. A star marks what is adsorbed. Each fragment is alone in its cell on a clean face, where a film that grows is crowded and rough. Energies are electronic, with no zero-point energy unless they say so. Against 15 barriers of small molecules on Ru, Rh, Ir and NiAl, derived from measurements (three are those of functionals that match molecular beams, one of them RPBE), the mean absolute error was 0.41 eV (46% of the mean size) in rev-vdW-DF2, 0.50 (55%) in r²SCAN+rVV10, 0.35 (39%) in optB88-vdW and 0.16 (18%) in RPBE. On average rev-vdW-DF2 put the 7 from the gas 0.56 eV (77%) too low, the 5 splittings on the surface 0.29 eV (31%) too low and the 3 recombinations 0.28 eV (22%) too high. In rev-vdW-DF2, 29 differences between them of over 0.2 eV (0.87 on average) were 58% off, and 86% had the right sign. So rev-vdW-DF2 missed our pass mark (0.2 eV and 25%, with differences under 50% off and 85% right in sign). RPBE met it. Trends between faces are barely tested. No measured case had a halogen, a precursor or a large ligand, or was on Mo or a silicide."], "members": [{"member": "Mo(111)", "rev-vdW-DF2": 1.27, "r²SCAN+rVV10": 1.27, "optB88-vdW": 1.35, "RPBE": 1.22}, {"member": "Mo(321)", "rev-vdW-DF2": 1.38, "r²SCAN+rVV10": 1.44, "optB88-vdW": 1.43, "RPBE": 1.33}], "agreement": {"margin": 0.05, "all methods but RPBE": {"on_each_member's_sign": {"agree": 2, "disagree": 0}, "on_each_pair's_order": {"agree": 1, "disagree": 0}}, "all methods": {"on_each_member's_sign": {"agree": 2, "disagree": 0}, "on_each_pair's_order": {"agree": 1, "disagree": 0}}, "r²SCAN+rVV10 against rev-vdW-DF2": {"on_each_member's_sign": {"agree": 2, "disagree": 0}, "on_each_pair's_order": {"agree": 1, "disagree": 0}, "mean_difference": 0.03, "mean_absolute_difference_as_percent_of_the_mean_size": 2.3, "mean_absolute_difference_in_changes_between_members_as_percent_of_their_mean_size": 54.5}, "optB88-vdW against rev-vdW-DF2": {"on_each_member's_sign": {"agree": 2, "disagree": 0}, "on_each_pair's_order": {"agree": 1, "disagree": 0}, "mean_difference": 0.065, "mean_absolute_difference_as_percent_of_the_mean_size": 4.9, "mean_absolute_difference_in_changes_between_members_as_percent_of_their_mean_size": 27.3}, "RPBE against rev-vdW-DF2": {"on_each_member's_sign": {"agree": 2, "disagree": 0}, "on_each_pair's_order": {"agree": 1, "disagree": 0}, "mean_difference": -0.05, "mean_absolute_difference_as_percent_of_the_mean_size": 3.8, "mean_absolute_difference_in_changes_between_members_as_percent_of_their_mean_size": 0.0}}}]}